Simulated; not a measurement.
{"formula": "Mn3Nb6O11", "space_group": "P-3m1", "property": "effective masses", "method": {"name": "r²SCAN+U without spin–orbit coupling or phonons, as the bare bands' conductivity masses, averaged over each edge's carriers at 300 K", "program": "The DFT code and BoltzTraP2 26.3.1", "known_error": "We have no test on magnets, whose masses depend strongly on the functional and the U."}, "notes": ["A carrier's mass is the harmonic mean over directions.", "The distance to the next band is the least at one k-point, among the states within 0.1 eV of the edge.", "The moments are held in their order, which a real crystal may have lost at 300 K. Another order, even of nearly the same energy, can halve or double a heavy mass.", "These masses can depend strongly on the U, and with the same U two codes differed by a quarter in one of our tests. Real carriers in such a crystal may hop as small polarons, which are left out.", "The remaining notes are on the crystal's structure and ground state.", "In our tests on oxides of divalent Mn or Ni, the gap in r²SCAN with a U was mostly too narrow, by up to 1.8 eV.", "r²SCAN+U can choose the wrong magnetic order, or give one to a crystal that really has none."], "caution": "Some of these results are doubtful; see the notes after them.", "values": {"electron_mass_mₑ": 1.6, "electron_masses_by_direction_mₑ": {"in the ab plane": 1.5, "along c": 1.7}, "electron_density_of_states_mass_mₑ": 3.1, "effective_density_of_conduction_states_at_300_K_per_cm3": 1.4e+20, "distance_to_the_next_conduction_band_of_its_spin_eV": 0.01, "hole_mass_mₑ": 2.7, "hole_masses_by_direction_mₑ": {"in the ab plane": 1.9, "along c": 13}, "hole_density_of_states_mass_mₑ": 4.2, "effective_density_of_valence_states_at_300_K_per_cm3": 2.2e+20, "distance_to_the_next_valence_band_of_its_spin_eV": 0.0}, "structure": {"cell": {"a": 6.086, "c": 7.646}, "sites": [["Mn", "1a", 0, 0, 0], ["Mn", "2d", "1/3", "2/3", 0.0697], ["Nb", "6i", 0.1543, 0.8457, 0.6486], ["O", "2d", "1/3", "2/3", 0.8029], ["O", "3f", 0.5, 0, 0.5], ["O", "6i", 0.1566, 0.8434, 0.1841]], "relaxed_in": "r²SCAN+U (U = 1.7 eV on Mn)", "starting_structure": "a calculated one from the Materials Project"}, "ground_state": {"method": "r²SCAN+U", "program": "dft", "energy_above_hull_meV_per_atom": 0, "magnetic_order": "antiferromagnetic", "kind_of_order_is_decided_in_this_method": false}, "notes_on_the_results": {"notes": ["Two bands of one spin meet at the valence top.", "The gap of these bands, 0.59 eV, is well under HSE06's, 1.31, but HSE06 can overstate the gaps of such compounds, so either may be the nearer.", "The real crystal may be a metal, without these band edges.", "The magnetic cell is twice as large as the crystal's primitive cell. That folds the bands, so the next band can be the same one, brought from another wavevector.", "The remaining notes are on the crystal's structure and ground state.", "The lowest calculated mixture of competing phases rests on the fitted energy of Mn, with which that metal's compounds are usually off by 0.1 eV for each of its atoms, and seldom by over 0.3. Alloys and other metal-rich compounds of Mn are left out in r²SCAN+U, and one of them might lower the mixture.", "The magnetic order is undecided, since the lowest states are too close to rank with confidence.", "The gap depends on the order: in r²SCAN+U and on the same k-points, another state, with a net moment of 5.0 μB per formula unit, has a gap that is 0.11 eV narrower."]}, "run_times": {"this_property": ["r²SCAN+U single point with band energies, 5 runs (40 atoms, 72 k-points, spin-polarised): from 20 s (bands at 19 k-points) to 3.3 min (bands at 320 k-points) on 16 vCPUs, summing to 10 min.", "BoltzTraP2, band interpolation and Boltzmann transport (40 atoms, 16 bands, 374 irreducible k-points): 6 s on 4 vCPUs (AMD EPYC).", "Together these used 2.8 vCPU-hours."]}}